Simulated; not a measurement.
{"material": "amorphous SiO₂/largely crystalline HfO₂ with an oxide layer of 75% Al and 25% Ge", "family": "dipole layers between amorphous silica and largely crystalline hafnia", "design": {"dopant": "Ge", "codopant": "Al", "share": 75}, "added_cations_1e14_per_cm2": {"Al": 5.44, "Ge": 1.81}, "method": "Learned potentials made this structure. NEP89 quenched the two films, and PET-MAD relaxed them, and then, with every mass set to 25 u, melted the middle of the stack at 5000 K, held it at 3200 K for 4.5 ps, cooled it to 1400 K in 9 ps and then to 100 K, and relaxed it. r²SCAN at 500 eV (PAW, Γ point, dipole correction) then relaxed it for up to 12 steps, towards 0.12 eV/Å. Atoms tagged 0 stayed where the potentials put them, and those tagged 2 moved as one body. The undoped stacks' and crystalline oxides' values were calculated beforehand in the DFT code, with the same PAW files. A threshold shift is the vacuum step of a blank, which is the same stack with a layer of HfO₂, less this stack's.", "check_against_measurements": "This method missed its check: for six elements, differences between mean shifts were 0.32 V off, where 0.25 was allowed and predicting no change gives 0.44. That supports a large change's direction, and not its size. The other quantities are unchecked. Measured with Al alone, in other stacks: +40 mV for each 10¹⁴/cm² (Suarez-Segovia et al., IEEE Electron Device Letters), and +0.12 V for 0.56 nm of its oxide (Zheng et al., IEEE Transactions on Electron Devices, 2022). No measured shift was compared for Ge.", "limits": "There is no silicon channel, gate metal or fixed charge, and the layer was put at the interface by hand. The potentials have no explicit long-range electrostatics. PET-MAD's energies favour large dipoles more than r²SCAN's do, so it probably exaggerates differences between layers. The slab's free faces can set its gap. The melt's height is fixed by an assumed volume for each oxide, which the added thickness mostly repeats.", "note": "This is one small glass. Its step scatters from glass to glass by 0.6 to 1.2 V, depending on the layer, so only the mean of many is a prediction. A state's shares are as the DFT code divides it among the atoms, and another division would give other shares.", "zero_of_the_shifts": "The blank only adds HfO₂ to HfO₂, which should shift nothing, yet its vacuum step lies 0.26 ± 0.05 V from that of the stack with no layer, for an unknown cause. So the zero of these shifts is unsure by about that much, and those from the blank were mostly more negative than the measured ones.", "threshold_shift_of_all_cells_V": {"mean": 0.224, "standard_error": 0.083, "cells": 125, "mean_from_the_stack_with_no_layer": 0.476}, "r2SCAN": {"vacuum_step_hafnia_less_silica_eV": -2.593, "slab_gap_eV": 4.049, "highest_filled_state_shares": {"Si": 0.03, "O": 0.96, "Hf": 0.01, "Al": 0.01, "Ge": 0.0}, "lowest_empty_state_shares": {"Si": 0.0, "O": 0.44, "Hf": 0.47, "Al": 0.02, "Ge": 0.07}, "threshold_shift_V": 1.119, "largest_force_left_eV_per_angstrom": 1.59, "dopants": {"Al": {"effective_coordination_number": 4.0, "oxygen_bond_angstrom": 1.778, "share_of_its_oxygens_on_Si": 0.2, "share_of_its_oxygens_on_Hf": 0.6}, "Ge": {"effective_coordination_number": 3.87, "oxygen_bond_angstrom": 1.755, "share_of_its_oxygens_on_Si": 0.25, "share_of_its_oxygens_on_Hf": 0.38}}, "Si_O_Si_bridges": 44, "oxygens_on_one_Si": 8, "O_O_bonds": 0}, "structure_from_the_learned_potentials": {"cell_angstrom": [10.5, 10.5, 28.0], "elements": "Si Si O O O O O Si O O Si O O O Si O O O Si O O Si Si O O O O Si O O O O Si O Si O Si O Si O O O O O Si O Si Si Si O O Si Si O O O O O O Si O O O O O Si O Si Si O Si O O O O Hf O Hf Hf Hf O O O O O O Hf Hf Hf O O O Hf Hf Hf O O O O O Hf O O O O Hf Hf O O Hf O Hf O O O Hf Hf O O O Hf Hf O O Hf O Hf Hf O Hf O Hf O O O O O O O O O O O O O O O Al Ge O Al O Al O Al O O Al O O O Al Ge O O", "tags": "000111010100000011001001000110110001111011011111100000000101101100010110222122122112112112122112112122221111222212121212121111222122111111112222111111111111111111111", "positions_angstrom": [[7.484, 8.54, 6.04], [7.099, 0.85, 6.029], [1.597, 6.34, 5.698], [3.994, 9.724, 16.199], [6.522, 4.627, 12.221], [8.418, 9.669, 11.483], [4.735, 9.194, 8.707], [2.007, 8.975, 11.57], [6.748, 2.186, 5.163], [10.048, 1.172, 11.098], [2.865, 2.581, 6.165], [6.34, 3.605, 7.273], [8.898, 7.745, 6.087], [1.711, 3.65, 5.729], [1.023, 4.974, 6.34], [5.766, 0.5, 6.929], [4.469, 6.215, 11.365], [8.459, 3.804, 10.543], [5.43, 6.338, 5.804], [4.28, 2.982, 5.525], [6.427, 2.356, 11.036], [6.027, 9.98, 8.179], [9.657, 0.68, 7.859], [0.452, 3.576, 10.859], [5.428, 6.012, 7.419], [2.886, 7.628, 7.655], [1.308, 4.886, 7.942], [3.126, 5.344, 10.967], [2.124, 6.177, 9.962], [9.919, 5.189, 6.148], [6.648, 0.275, 9.433], [0.792, 5.964, 14.356], [6.574, 5.019, 8.056], [10.076, 2.051, 8.654], [5.82, 3.424, 5.732], [1.878, 1.743, 9.909], [5.706, 1.034, 10.513], [0.739, 4.418, 17.031], [2.121, 6.364, 13.502], [6.456, 7.503, 5.374], [4.397, 1.509, 9.708], [10.111, 5.828, 10.183], [7.07, 8.876, 7.589], [1.952, 7.687, 12.56], [6.89, 3.873, 10.858], [6.296, 4.721, 9.597], [9.726, 4.597, 11.134], [4.339, 10.235, 12.949], [9.712, 10.139, 10.697], [3.097, 2.569, 7.765], [2.08, 8.963, 5.569], [1.762, 10.338, 6.399], [2.645, 7.499, 6.05], [8.332, 1.097, 7.049], [2.472, 10.2, 7.843], [7.482, 9.965, 5.229], [10.321, 6.966, 8.099], [2.667, 8.771, 10.098], [4.007, 6.961, 5.361], [0.772, 5.989, 9.059], [2.814, 10.167, 12.348], [2.395, 1.121, 5.645], [9.555, 10.07, 9.058], [3.424, 3.927, 10.189], [0.201, 0.15, 6.729], [9.241, 6.435, 6.977], [7.943, 5.784, 7.669], [0.338, 2.158, 10.106], [3.154, 8.936, 8.577], [0.457, 9.267, 11.243], [3.194, 2.513, 9.386], [5.884, 4.93, 5.076], [5.317, 4.036, 20.907], [5.32, 7.537, 20.901], [7.845, 0.543, 21.101], [10.277, 7.718, 18.737], [7.842, 7.541, 21.098], [4.061, 0.536, 22.484], [4.988, 0.31, 18.916], [9.31, 4.039, 22.496], [2.591, 7.534, 21.092], [1.255, 7.421, 17.438], [1.616, 0.781, 17.471], [0.07, 0.55, 20.903], [9.136, 5.957, 18.677], [8.896, 5.432, 15.409], [4.062, 4.035, 22.49], [7.538, 2.236, 17.545], [2.272, 9.268, 17.104], [5.351, 2.289, 22.864], [5.345, 0.034, 11.709], [0.066, 4.037, 20.913], [9.311, 7.54, 22.485], [4.824, 7.715, 15.193], [10.222, 4.071, 18.881], [2.911, 2.282, 22.919], [1.136, 9.339, 19.156], [8.802, 3.876, 17.295], [0.102, 9.291, 22.847], [6.074, 0.651, 17.231], [1.479, 9.287, 21.38], [0.069, 7.536, 20.903], [2.595, 0.54, 21.094], [2.912, 9.285, 22.905], [9.154, 8.149, 16.689], [10.339, 0.55, 18.739], [7.54, 5.646, 17.454], [6.368, 2.284, 19.279], [8.161, 5.795, 22.918], [9.314, 0.541, 22.488], [5.322, 0.547, 20.905], [1.475, 2.287, 21.393], [5.874, 6.334, 14.264], [5.35, 9.288, 22.852], [3.878, 1.974, 18.886], [6.727, 5.789, 21.39], [4.91, 3.89, 18.817], [7.842, 4.04, 21.11], [2.419, 5.148, 12.433], [2.912, 5.79, 22.916], [5.047, 7.464, 18.76], [6.729, 9.291, 21.388], [1.172, 2.534, 19.232], [4.661, 8.76, 13.548], [7.614, 9.292, 17.285], [8.918, 0.577, 17.07], [4.06, 7.534, 22.48], [1.474, 5.784, 21.392], [8.164, 9.29, 22.916], [2.426, 5.752, 17.612], [0.101, 5.792, 22.864], [6.727, 2.291, 21.395], [6.535, 9.296, 15.539], [1.037, 9.257, 15.613], [6.455, 9.222, 19.112], [7.471, 2.068, 15.563], [3.918, 5.719, 19.049], [3.856, 9.202, 18.873], [9.166, 2.227, 19.023], [1.204, 5.626, 19.276], [8.163, 2.289, 22.924], [5.35, 5.788, 22.856], [0.103, 2.286, 22.867], [2.591, 4.036, 21.107], [3.21, 6.621, 14.662], [6.263, 4.042, 17.329], [6.477, 5.774, 19.226], [9.626, 6.099, 13.916], [9.942, 4.082, 15.852], [9.396, 5.067, 12.603], [8.963, 1.25, 15.233], [3.807, 7.246, 17.091], [9.918, 8.872, 15.144], [10.187, 2.547, 15.14], [2.401, 2.297, 17.988], [9.112, 9.373, 18.94], [3.217, 3.818, 17.468], [8.108, 8.566, 12.711], [9.072, 10.237, 14.452], [6.982, 7.457, 12.073], [6.468, 7.359, 17.189], [5.394, 0.164, 15.566], [5.861, 6.216, 12.496], [4.698, 0.805, 14.116], [9.252, 7.799, 13.824]]}, "structure_after_r2SCAN": {"cell_angstrom": [10.5, 10.5, 28.0], "elements": "Si Si O O O O O Si O O Si O O O Si O O O Si O O Si Si O O O O Si O O O O Si O Si O Si O Si O O O O O Si O Si Si Si O O Si Si O O O O O O Si O O O O O Si O Si Si O Si O O O O Hf O Hf Hf Hf O O O O O O Hf Hf Hf O O O Hf Hf Hf O O O O O Hf O O O O Hf Hf O O Hf O Hf O O O Hf Hf O O O Hf Hf O O Hf O Hf Hf O Hf O Hf O O O O O O O O O O O O O O O Al Ge O Al O Al O Al O O Al O O O Al Ge O O", "tags": "000111010100000011001001000110110001111011011111100000000101101100010110222122122112112112122112112122221111222212121212121111222122111111112222111111111111111111111", "positions_angstrom": [[7.484, 8.54, 6.04], [7.099, 0.85, 6.029], [1.597, 6.34, 5.698], [2.951, 10.842, 16.42], [6.528, 4.71, 12.303], [8.131, 9.544, 11.214], [4.735, 9.194, 8.707], [1.669, 8.733, 11.377], [6.748, 2.186, 5.163], [10.083, 0.832, 11.029], [2.865, 2.581, 6.165], [6.34, 3.605, 7.273], [8.898, 7.745, 6.087], [1.711, 3.65, 5.729], [1.023, 4.974, 6.34], [5.766, 0.5, 6.929], [4.209, 5.981, 11.619], [8.366, 3.566, 10.826], [5.43, 6.338, 5.804], [4.28, 2.982, 5.525], [6.186, 2.367, 11.192], [6.027, 9.98, 8.179], [9.657, 0.68, 7.859], [0.379, 3.315, 10.991], [5.428, 6.012, 7.419], [2.886, 7.628, 7.655], [1.308, 4.886, 7.942], [2.88, 5.195, 11.043], [1.951, 6.11, 10.051], [9.919, 5.189, 6.148], [6.57, 0.317, 9.468], [0.555, 6.152, 14.53], [6.574, 5.019, 8.056], [10.076, 2.051, 8.654], [5.82, 3.424, 5.732], [1.845, 1.604, 9.871], [5.568, 1.031, 10.524], [-0.383, 4.257, 16.419], [1.838, 6.221, 13.437], [6.456, 7.503, 5.374], [4.353, 1.524, 9.625], [9.944, 5.464, 9.959], [7.07, 8.876, 7.589], [1.677, 7.532, 12.503], [6.796, 3.84, 10.954], [6.352, 4.695, 9.63], [9.705, 4.4, 11.135], [3.738, 10.257, 12.674], [9.509, 9.887, 10.524], [3.097, 2.569, 7.765], [2.08, 8.963, 5.569], [1.762, 10.338, 6.399], [2.645, 7.499, 6.05], [8.332, 1.097, 7.049], [2.472, 10.2, 7.843], [7.482, 9.965, 5.229], [10.321, 6.966, 8.099], [2.595, 8.62, 10.047], [4.007, 6.961, 5.361], [0.684, 5.916, 9.032], [2.249, 10.097, 12.033], [2.395, 1.121, 5.645], [9.427, 9.983, 8.905], [3.264, 3.845, 10.229], [0.201, 0.15, 6.729], [9.241, 6.435, 6.977], [7.943, 5.784, 7.669], [0.307, 1.96, 10.132], [3.154, 8.936, 8.577], [0.124, 8.764, 10.922], [3.102, 2.462, 9.362], [5.884, 4.93, 5.076], [4.015, 4.253, 20.33], [4.017, 7.754, 20.324], [6.542, 0.76, 20.524], [9.139, 7.822, 18.14], [6.539, 7.758, 20.521], [2.758, 0.753, 21.908], [3.646, 0.558, 18.261], [8.008, 4.256, 21.919], [1.288, 7.75, 20.514], [0.166, 7.679, 16.869], [0.367, 1.097, 17.025], [-1.232, 0.766, 20.326], [7.852, 6.133, 17.981], [8.262, 5.609, 14.828], [2.76, 4.251, 21.913], [6.36, 2.477, 17.181], [1.197, 9.648, 16.769], [4.048, 2.505, 22.287], [4.998, 0.008, 11.647], [-1.236, 4.253, 20.336], [8.008, 7.756, 21.908], [4.247, 7.827, 14.923], [9.029, 4.337, 18.27], [1.609, 2.499, 22.342], [-0.075, 9.553, 18.555], [7.601, 4.038, 16.587], [-1.2, 9.508, 22.27], [5.314, 0.779, 17.124], [0.176, 9.504, 20.803], [-1.234, 7.752, 20.326], [1.292, 0.756, 20.517], [1.609, 9.501, 22.328], [8.063, 8.321, 16.289], [9.169, 0.782, 18.187], [6.308, 5.811, 16.66], [5.158, 2.684, 18.741], [6.858, 6.011, 22.341], [8.012, 0.757, 21.911], [4.019, 0.763, 20.328], [0.172, 2.503, 20.816], [5.572, 6.298, 14.524], [4.048, 9.504, 22.275], [2.648, 2.312, 18.42], [5.424, 6.006, 20.813], [3.692, 4.208, 18.207], [6.54, 4.257, 20.533], [2.006, 4.962, 12.42], [1.61, 6.006, 22.339], [3.773, 7.733, 18.257], [5.427, 9.508, 20.811], [-0.067, 2.783, 18.706], [3.952, 8.752, 13.284], [6.468, 9.482, 17.074], [7.838, 0.725, 16.518], [2.757, 7.751, 21.903], [0.172, 6.001, 20.815], [6.861, 9.507, 22.339], [1.269, 6.016, 16.573], [-1.201, 6.008, 22.287], [5.424, 2.507, 20.818], [5.344, 9.577, 15.328], [0.034, 9.672, 15.213], [5.146, 9.363, 18.68], [6.015, 1.884, 15.111], [2.623, 6.052, 18.155], [2.568, 9.395, 18.586], [7.932, 2.463, 18.467], [-0.088, 5.861, 18.559], [6.86, 2.506, 22.347], [4.048, 6.005, 22.28], [-1.2, 2.503, 22.29], [1.289, 4.252, 20.53], [2.97, 6.232, 14.564], [5.089, 4.194, 16.685], [5.163, 5.9, 18.59], [9.443, 6.331, 13.735], [8.801, 4.011, 15.223], [9.605, 5.155, 12.534], [7.599, 1.192, 14.766], [2.702, 7.946, 16.413], [8.974, 9.051, 14.931], [8.716, 2.516, 14.433], [1.189, 2.611, 17.44], [7.934, 9.543, 18.515], [2.056, 4.058, 16.825], [7.606, 8.831, 12.648], [7.8, 10.116, 14.004], [6.42, 7.624, 12.312], [5.363, 7.611, 16.822], [4.582, 0.713, 15.293], [5.632, 6.158, 12.667], [3.76, 0.903, 13.777], [8.938, 7.956, 13.528]]}, "run_times": ["melt and quench of 2 cells with the learned potential PET-MAD, 64 runs (165 atoms): 2,256 to 6,742 s each on 4 vCPUs (AMD EPYC, Intel Xeon).", "r²SCAN relaxation, 128 runs (165 atoms): 96 to 715 s each on 16 vCPUs (AMD EPYC, Intel Xeon).", "HSE06 single point, 4 runs (165 atoms): 383 to 537 s each on 16 vCPUs (AMD EPYC)."]}